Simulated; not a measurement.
{"formula": "Tl3VS4", "space_group": "I-43m", "property": "relaxed structure and ground state", "method": {"name": "BEEF-vdW", "program": "VASP 6.6.1", "in_general": "The crystal is relaxed with density functional theory in VASP, a plane-wave PAW code, using BEEF-vdW, a nonlocal van der Waals functional that was trained on molecules, solids and surfaces, with spin. DFT starts from a learned potential's guess (PET-MAD or PET-OMat) where that lies near the starting structure, and from the starting structure too where the guess goes far. A few collinear magnetic orders are tried wherever a moment survives, and the relaxation keeps the starting symmetry unless such an order lowers it. All this is at 0 K, for perfectly ordered crystals, without zero-point energy, spin–orbit coupling or a Hubbard U. VASP gives the energies, forces and stresses, and our own optimiser moves the atoms and the cell, with the stress corrected for the finite cutoff.", "caveats": ["Spin–orbit coupling, which is left out, may narrow this gap. In our tests on 202 insulators with thallium, pooled over methods from PBE and r²SCAN to hybrids and G₀W₀, it took 0.15 eV off the gap in the median, and up to 1.0."]}, "structure": {"cell": {"a": 7.781}, "sites": [["Tl", "6b", 0, 0.5, 0.5], ["V", "2a", 0, 0, 0], ["S", "8c", 0.1611, 0.1611, 0.1611]], "relaxed_in": "BEEF-vdW", "starting_structure": "a measured one from the Crystallography Open Database", "before_relaxation": {"space_group": "I-43m", "cell": {"a": 7.504}, "sites": [["Tl", "6b", 0, 0.5, 0.5], ["V", "2a", 0, 0, 0], ["S", "8c", 0.167, 0.167, 0.167]]}}, "values": {"volume_Å3_per_atom": 29.45, "density_g_per_cm3": 5.59, "formation_energy_eV_per_atom": -0.671, "band_gap_eV": 1.97, "least_direct_gap_eV": 2.0, "magnetic_order": "none"}, "measured": ["Measured at an unlisted temperature: a = 7.504 Å (Comptes Rendus Hebdomadaires des Seances de l'Academie des Sciences, Serie C, Sciences Chimiques 287, 47, 1978; COD 1530958). The relaxed volume is 11.5% larger. In the measured cell, the relaxed fractional coordinates put every atom within 0.08 Å of its measured place."], "notes_on_the_results": {"notes": ["Relaxed Tl₃VS₄: space group I-43m, 8 atoms in the primitive cell, 29.45 Å³ per atom, 5.59 g/cm³", "Neighbours: Tl has 4 S at 3.18 Å [TlS₄, with angles of 68 and 134°]. V has 4 S at 2.17 Å [VS₄ tetrahedron]. S has 1 V at 2.17 Å and 3 Tl at 3.18 Å. The shortest Tl–Tl distance is 3.89 Å and Tl–V 3.89 Å.", "Formation energy: −0.671 eV per atom, from hcp Tl (space group P6_3/mmc), bcc V (space group Im-3m) and orthorhombic S₈ (space group Fddd).", "Magnetism: no moments survive from a start with parallel spins.", "Band gap (BEEF-vdW): 1.97 eV, indirect, from H to N. The least direct gap is 2.00 eV, at N. Spin–orbit coupling, which is left out, may narrow this gap. In our tests on 202 insulators with thallium, pooled over methods from PBE and r²SCAN to hybrids and G₀W₀, it took 0.15 eV off the gap in the median, and up to 1.0."]}, "run_times": {"this_calculation": ["VASP, BEEF-vdW single point (8 atoms, 3×3×3 k-mesh, spin-polarised, light settings): 35 s on 16 vCPUs (AMD EPYC).", "The learned potential PET-OMat, finite-difference Hessian to precondition DFT's relaxation, 2 runs (8 atoms): 10 to 12 s each on 4 vCPUs (AMD EPYC).", "VASP, BEEF-vdW relaxation, 2 runs (8 atoms, 3 steps): 81 s (3×3×3 k-mesh) and 3.2 min (5×5×5 k-mesh) on 16 vCPUs (Intel Xeon).", "VASP, BEEF-vdW single point with band energies (8 atoms, 32 k-points, bands at 29 k-points): 3.2 min on 16 vCPUs (AMD EPYC).", "Together these used 2.2 vCPU-hours."]}}